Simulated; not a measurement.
{"formula": "Cu3Ni2RhO6", "space_group": "C2/m", "property": "electric field gradients and quadrupole couplings", "method": {"name": "r²SCAN+U (U = 3 eV on Cu and 2.4 eV on Ni)", "program": "our DFT code", "known_error": "In our tests on 74 crystals, none a known magnet or with a U, 83 quadrupole couplings lay typically 10% from the measured ones, but small ones can be far off, and in four salts with nearly degenerate d orbitals Fe's Mössbauer splittings were mostly 1.6 to 3 times too large."}, "notes": ["The gradients are for atoms at rest. Vzz is the tensor's principal value of largest size. A coupling is the size of eQVzz/h, for the isotope's tabulated quadrupole moment Q (Stone, IAEA, INDC(NDS)-0833, 2021). A site's number counts its element's sites in the structure's order.", "The gradient at Ni is less sure than the known error says. In our repeats of gradients over 0.3 × 10²¹ V/m² that passed our other checks, our DFT code's and VASP's sizes differed by over a quarter at 17 of 48 sites of Ni and 12 of 44 of Ir, against 4% of all others.", "The gradients are those of the magnetic state, whose order, uneven filling of the orbitals or slight distortion can give a site a gradient or an asymmetry that the structure's symmetry forbids. Where it makes a site's atoms differ, the largest is given. An NQR line leaves out the hyperfine field of that order, which would split it.", "The remaining notes are on the crystal's structure and ground state.", "r²SCAN+U can choose the wrong magnetic order, or give one to a crystal that really has none."], "caution": "Some of these results are doubtful; see the notes after them.", "values": {"sites": {"Cu1": {"Vzz_1e21_V_per_m2": -9.14, "asymmetry": 0.1, "Vzz_axis": "towards a neighbouring O", "isotope": "63Cu", "quadrupole_coupling_size_MHz": 48.6, "highest_NQR_line_MHz": 24.3}, "Cu2": {"Vzz_1e21_V_per_m2": -9.26, "asymmetry": 0.0, "Vzz_axis": "towards a neighbouring O", "isotope": "63Cu", "quadrupole_coupling_size_MHz": 49.3, "highest_NQR_line_MHz": 24.6}, "Ni": {"Vzz_1e21_V_per_m2": 0.55, "asymmetry": 0.14, "isotope": "61Ni", "quadrupole_coupling_size_MHz": 2.16, "highest_NQR_line_MHz": 1.08}, "Rh": {"Vzz_1e21_V_per_m2": -4.63, "asymmetry": 0.32}, "O1": {"Vzz_1e21_V_per_m2": 3.94, "asymmetry": 0.53, "isotope": "17O", "quadrupole_coupling_size_MHz": 2.44, "highest_NQR_line_MHz": 0.698}, "O2": {"Vzz_1e21_V_per_m2": 3.77, "asymmetry": 0.57, "isotope": "17O", "quadrupole_coupling_size_MHz": 2.33, "highest_NQR_line_MHz": 0.662}}}, "structure": {"cell": {"a": 5.184, "b": 9, "c": 5.959, "beta": 106.99}, "sites": [["Cu", "2a", 0, 0, 0], ["Cu", "4g", 0, 0.3422, 0], ["Ni", "4h", 0, 0.1667, 0.5], ["Rh", "2d", 0, 0.5, 0.5], ["O", "4i", 0.1099, 0, 0.3196], ["O", "8j", 0.1043, 0.3358, 0.32]], "relaxed_in": "r²SCAN+U (U = 3 eV on Cu and 2.4 eV on Ni)", "starting_structure": "a guess, made by putting other elements into another crystal's structure, and relaxing or resizing it with learned potentials"}, "ground_state": {"method": "r²SCAN+U", "program": "our DFT code", "energy_above_hull_meV_per_atom": 49, "magnetic_order": "ferrimagnetic"}, "notes_on_the_results": {"notes": ["By Löwdin's projections, Cu1's d orbitals hold 9.62 electrons, and dxy + dx²−y² − (dxz + dyz)/2 − dz² is +0.32, with z along the axis of Vzz; Cu2's d orbitals hold 9.63 electrons, and dxy + dx²−y² − (dxz + dyz)/2 − dz² is +0.31, with z along the axis of Vzz. These counts move charge from anions to cations, so they compare only between sites with like neighbours, and to about 0.03 electron. A positive imbalance makes Vzz more positive, but uneven p orbitals, which aren't counted, often outweigh it.", "At Ni, Rh, O1 and O2, a coarser mesh of k-points may change the gradient by up to a quarter, or by 0.04 × 10²¹ V/m² where it is small.", "The remaining notes are on the crystal's structure and ground state.", "The electrons with a U may settle in several states, and this is the lowest that a search found in this cell.", "The crystal comes out as a metal with its U, which suits insulators: a U favours moments, and an order of charges or orbitals that would open a gap can be missed.", "The ground state leaves out spin–orbit coupling, which is strong on Rh, and can change or remove the moments, and with them the order and any gap."]}, "run_times": {"this_property": ["Our DFT code, r²SCAN+U single point with electric field gradients, 2 runs (12 atoms, spin-polarised): 68 s (720 k-points) and 2.2 min (1,440 k-points) on 16 vCPUs (AMD EPYC).", "Our DFT code, r²SCAN+U single point (12 atoms, 720 k-points, spin-polarised): 86 s on 16 vCPUs (AMD EPYC).", "Together these used 76 vCPU-minutes."]}}